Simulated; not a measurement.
{"formula": "CdGa4P4S", "space_group": "R3m", "property": "surface energy and band edges", "of": {"face": "(1 0 -1 4)", "terminations": ["Ga, with S at 0.11 Å beneath it as cut", "GaP, with CdP at 0.64 Å, GaP at 1.32 Å and GaP at 1.92 Å beneath it as cut"]}, "method": {"name": "r²SCAN on a slab", "program": "dft"}, "notes": ["The cut breaks 9.2 Ga–P (2.36 to 2.37 Å) and 3.1 Cd–S (2.54 Å) bonds per nm², for the two new faces together.", "The slab's two sides differ, so its energy and stress are their means, and any pair of numbers is in the order of the terminations.", "The slab is bare and stoichiometric. A learned potential (PET-OMat) chose its cut.", "The remaining notes are on the crystal's structure and ground state.", "The gap in r²SCAN is typically 20 to 30% too narrow, by our tests."], "caution": "Some of these results are doubtful; see the notes after them.", "values": {"mean_surface_energy_J_per_m2": null, "ionisation_energy_eV": null, "electron_affinity_eV": null}, "structure": {"cell": {"a": 3.885, "c": 48.454}, "sites": [["Cd", "3a", 0, 0, 0], ["Ga", "3a", 0, 0, 0.1969], ["Ga", "3a", 0, 0, 0.4007], ["Ga", "3a", 0, 0, 0.5947], ["Ga", "3a", 0, 0, 0.7988], ["P", "3a", 0, 0, 0.0516], ["P", "3a", 0, 0, 0.2459], ["P", "3a", 0, 0, 0.4497], ["P", "3a", 0, 0, 0.8478], ["S", "3a", 0, 0, 0.6421]], "relaxed_in": "r²SCAN", "starting_structure": "a calculated one, made by putting other elements into a structure from the Materials Project or the Crystallography Open Database and relaxing it with the learned potential PET-OMat", "slab": {"atoms": 120, "thickness_A": 19.5, "surface_cell": {"a": 7.77, "b": 16.76, "gamma": 90.0}}}, "ground_state": {"method": "r²SCAN", "program": "dft", "energy_above_hull_meV_per_atom": 21, "magnetic_order": "none"}, "notes_on_the_results": {"notes": ["As cut, the slab has an electric field inside, from a polar cut or from charge that passes between its sides, and it wasn't relaxed. Another termination of this face needn't have one. Such a field tilts a slab's levels, and makes its energy depend on its thickness. So its figures are unreliable, and none is given as a value."], "on_the_method": {"known_error": "None applies, since it gives no value."}}, "run_times": {"this_property": ["The learned potential PET-OMat, first guess at the structure, which DFT may not use (10 atoms): 8 s on 4 vCPUs (AMD EPYC).", "The learned potential PET-OMat, screening and relaxations of candidate slabs, 5 runs (at most 128 atoms): from 33 s (1 face) to 3.9 min (14 faces) on 16 vCPUs, summing to 8.2 min.", "r²SCAN relaxation in a fixed cell (60 atoms, 3 k-points, cell with vacuum, 4 steps): 63 s on 4 vCPUs (AMD EPYC 9R45).", "r²SCAN relaxation in a fixed cell, 5 runs (cell with vacuum): from 52 s (60 atoms, 5 k-points, 4 steps) to 2.3 min (120 atoms, 3 k-points, 7 steps) on 16 vCPUs (AMD EPYC), summing to 7.2 min.", "r²SCAN single point, 7 runs: from 10 s (10 atoms, 78 k-points) to 1.8 min (60 atoms, 6 k-points, cell with vacuum) on 4 vCPUs, summing to 4.7 min.", "r²SCAN single point, 25 runs: from 23 s (60 atoms, 4 k-points, cell with vacuum) to 11 min (120 atoms, 28 k-points, cell with vacuum) on 16 vCPUs (AMD EPYC), summing to 80 min.", "r²SCAN single point with band energies, 3 runs (6 k-points, cell with vacuum): from 2.9 min (90 atoms, bands at 15 k-points) to 7.2 min (120 atoms, bands at 17 k-points) on 16 vCPUs (AMD EPYC), summing to 13 min.", "r²SCAN single point with band energies (10 atoms, 49 k-points, bands at 1 k-point): 7 s on 4 vCPUs (AMD EPYC).", "HSE06 single point with band energies (10 atoms, 49 k-points, bands at 1 k-point): 28 s on 16 vCPUs (AMD EPYC).", "HSE06 single point, 3 runs (cell with vacuum): from 14 min (60 atoms, 2 k-points) to 44 min (80 atoms, 2 k-points) on 16 vCPUs (AMD EPYC), summing to 1.7 h.", "Together these used 56 vCPU-hours.", "These runs were for 9 cuts of its faces together."]}}